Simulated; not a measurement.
{"formula": "ZrO2", "space_group": "P2_1/c", "property": "point defect", "of": {"defect": "Na on Zr's site"}, "method": {"name": "HSE06 supercell at one k-point, with the atoms relaxed from where r²SCAN left them after a search in PBEsol, and corrected for its size, with r²SCAN's changes of energy in a larger supercell of 144 atoms", "program": "VASP 6.6.1, with our DFT code for the band gap and the permittivities, and pydefect 0.10.1 for the correction", "known_error": "This sort of defect wasn't checked systematically, but donors' levels deeper than 0.1 eV were 0.3 eV from measured ones on average, and anion vacancies' 0.5 eV; those tests had no larger supercell and no relaxation in the hybrid. This method failed a later check on impurities of many sorts, though it would have passed without the cases in Ge. It missed 11 of 52 measured levels, and we allowed at most a fifth. With each missed one put at a band edge, it was off by 17% of the gap on average, and a guess of mid-gap by 24%. That leaves out 54 more, which it hadn't settled or hadn't been run for. Of the 33 in hosts other than Ge it missed 2, and was off by 9%, against that guess's 24%."}, "notes": ["Charges from +1 to −3 were calculated, in a supercell of 72 atoms whose images lie 9.6 Å apart. There, at one mean-value k-point, away from Γ, VASP relaxed 57 defect structures with PBEsol, and then, with r²SCAN, the best at each charge that the defect held. A relaxation stops, often at its first step in the second functional, once it is predicted to gain under 4 meV more in the first or 8 meV in the second, and that gain is counted. One that runs out of steps may have up to 50 meV left. The size correction (after Kumagai and Oba) uses a static permittivity of 17 to 23 by axis.", "This Na has no valence electron left to give once the defect's charge is −3, so at −1 and +1 the further holes are on the host's atoms. Only the nearest neighbours are listed, so longer bonds may be left out.", "The remaining notes are on the crystal's structure and ground state.", "The gap in r²SCAN is typically 20 to 30% too narrow, by our tests."], "structure": {"cell": {"a": 5.154, "b": 5.225, "c": 5.332, "beta": 99.41}, "sites": [["Zr", "4e", 0.2239, 0.0422, 0.2903], ["O", "4e", 0.0503, 0.7427, 0.5222], ["O", "4e", 0.4313, 0.1674, 0.6551]], "relaxed_in": "r²SCAN", "starting_structure": "a measured one from the Crystallography Open Database"}, "values": {"host_band_gap_eV": 5.26, "stable_charges": [1, 0, -1, -3], "transition_levels": [{"charges": "+1/0", "above_valence_band_eV": 0.7, "below_conduction_band_eV": 4.55}, {"charges": "0/-1", "above_valence_band_eV": 1.59, "below_conduction_band_eV": 3.67}, {"charges": "-1/-3", "above_valence_band_eV": 1.6, "below_conduction_band_eV": 3.66}]}, "ground_state": {"method": "r²SCAN", "program": "our DFT code", "energy_above_hull_meV_per_atom": 0, "magnetic_order": "none"}, "notes_on_the_results": {"notes": ["VASP then relaxed the perfect cell and six of the defect's structures in HSE06, on the same lattice. The perfect cell's atoms moved by up to 0.01 Å, which gained 0.03 eV, and the defect's structures were given the same moves beforehand. The valence-band top is the perfect cell's highest level, moved by r²SCAN's step from its k-point to the true top. The gap of 5.26 eV is HSE06's by our DFT code on r²SCAN's structure, plus the 0.05 eV by which relaxing widened it at the cell's k-point.", "With r²SCAN, VASP also relaxed the states that are stable or nearly so in a larger supercell, of 144 atoms whose images lie 12.5 Å apart, and corrected them likewise. That changed their energies by +0.06 eV at +1, +0.11 eV at −1, +0.02 eV at −2 and +0.05 eV at −3. HSE06 wasn't run in that cell, and its energies at those charges are given the same changes.", "As the Fermi level rises through the gap, the defect's charge goes from +1 to 0, then −1, then −3. (+1/0) lies 0.70 eV above the valence-band top and 4.55 eV below the conduction-band bottom. (0/−1) lies 1.59 eV above the valence-band top and 3.67 eV below the conduction-band bottom. (−1/−3) lies 1.60 eV above the valence-band top and 3.66 eV below the conduction-band bottom. It takes more than one electron at once (negative U), and there the charge −2 lies 0.31 eV higher.", "Counting from the valence-band top, the study from r²SCAN's energies, in HSE06's gap of 5.21 eV on r²SCAN's structure, has (+1/−1) unsettled at 1.01 eV; (−1/−3) at 1.50 eV. Not all of that study's levels are settled.", "At a charge of −3, it has 7 O at 2.20 to 2.48 Å, where Zr had 7 O at 2.05 to 2.27 Å. At a charge of −1, it has 7 O at 2.21 to 2.42 Å, where Zr had 7 O at 2.05 to 2.27 Å, and one O atom has moved 1.0 Å off its site, and two O have formed a bond of 1.47 Å. At a charge of 0, with one unpaired electron and 86% of the atoms' spin on two O, it has 7 O at 2.17 to 2.42 Å, where Zr had 7 O at 2.05 to 2.27 Å, and lies 0.3 Å off the site, and one O atom has moved 1.1 Å off its site, and two O have formed a bond of 1.32 Å. At a charge of +1, it has 5 O at 2.06 to 2.20 Å, where Zr had 7 O at 2.05 to 2.27 Å (of which 2 O are now 2.53 Å away), and lies 0.7 Å off the site, and one O atom has moved 1.4 Å off its site, and two O have formed a bond of 1.40 Å.", "The defect's own relaxation in HSE06 gained 0.06 eV at +1, 0.08 eV at 0, 0.04 eV at −1, 0.03 eV at −2 and 0.02 eV at −3.", "The following capture's numbers are only for information, and aren't settled, since one of its two states isn't counted as stable. At a charge of −1 the defect can capture an electron from the conduction-band bottom, which frees 3.35 eV. The atoms then move, by 7.4 amu^½ Å in mass-weighted distance, and give 3.61 eV to phonons, which is more than that, so it gives off no light. Of that relaxation, 0.25 eV is the correction for the cell's size, mostly for the ions' polarisation beyond it. The motion and its forces are only those within the cell. By the forces that set off that motion, the phonons' mean energy is 35 meV, and so the Huang–Rhys factor is 102. The two states' parabolas cross 0.00 eV up, which is the classical barrier to capture without light. Any error in HSE06's gap passes into these energies. This capture is at the level (−1/−2), 1.91 eV above the valence-band top and 3.35 eV below the conduction-band bottom. That isn't among the levels above, since the state at a charge of −2 misses being stable by 0.31 eV where it comes nearest. In that state, with one unpaired electron and 65% of the atoms' spin on one O, it has 7 O at 2.23 to 2.47 Å, where Zr had 7 O at 2.05 to 2.27 Å.", "The larger supercell raises the level (0/−1) by 0.11 eV, or 2% of the gap. That move may be false, since the charge 0 wasn't run there and got no change. HSE06 often makes so wide a gap too narrow, by a few tenths of an eV or, in the widest, by over 2 eV, so levels may lie further from one edge or both than is given, and one just inside the true gap may be missed.", "The functionals HSE06 and DD-RSH-CAM agree that this defect can turn positive (a donor level) or negative (an acceptor level), but not on its charges: in HSE06 it is stable at a charge of +1, 0, −1 and −3; in DD-RSH-CAM at +1, 0 and −3. A level counts here however deep it is, and needn't dope the crystal. Further charges may be stable in DD-RSH-CAM. The defect has no settled list of charges in r²SCAN. Of the levels that can be compared, (+1/0) differs most: HSE06 and DD-RSH-CAM put it 13% and 22% of the way up their gaps, and differ by 9% of the gap. Levels that aren't settled in r²SCAN are left out of this comparison, and the functionals may differ more on those. These results aren't independent: each hybrid starts from r²SCAN's structures and spins and tries no other charge, and r²SCAN takes HSE06's band edges.", "Across a series of dopants on Zr's site in this crystal, r²SCAN, HSE06 and DD-RSH-CAM mostly agree on the trend of the levels that all three give as values. Among 13 dopants, 30 pairs of those levels have the same charges and lie at least 5% of the gap apart in some functional, and all three put 29 of these pairs in the same order. That leaves out any level that one of them doesn't settle, on which they may agree less. On whether a dopant can turn positive, negative, both or neither anywhere in the gap, they agree for 10 of the 10 whose stable charges all three give."]}, "run_times": {"this_property": ["Our DFT code, r²SCAN single point (12 atoms, 72 k-points): 8 s on 4 vCPUs (AMD EPYC).", "Our DFT code, HSE06 single point with band energies (12 atoms, 40 k-points, bands at 5 k-points): 29 s on 16 vCPUs (AMD EPYC).", "Our DFT code, r²SCAN single point with band energies (12 atoms, 126 k-points, bands at 4 k-points): 7 s on 4 vCPUs (AMD EPYC).", "Our DFT code, r²SCAN DFPT Γ-point phonons, permittivity and Born charges with their ground state (12 atoms, 72 k-points, further k-points of its own for the field's response): 28 s on 16 vCPUs (Intel Xeon).", "pydefect, finite-size charge corrections, 77 runs: 2 to 4 s each on 4 vCPUs, summing to 3.1 min.", "Its runs, timed or not, include those on the perfect crystal, and the semilocal search for the defect's structures."]}}